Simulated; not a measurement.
{"formula": "MnF3", "space_group": "P-1", "property": "refractive index and optical absorption", "method": {"name": "r²SCAN+U by independent particles, moved to HSE06's gap, without excitons, local fields, phonons or spin–orbit coupling", "program": "dft", "known_error": "We have no test on magnets, and in our tests on 54 other crystals with direct gaps over 1.2 eV, it missed the refractive index measured below the gap by 3% on average."}, "notes": ["The onsets share the error of HSE06's gap. In our tests on 44 magnetic insulators of 3d metals, HSE06 missed the measured gap, mostly an edge of absorption, by 0.7 eV on average, and was usually too wide.", "Coordinates of k are in the reciprocal axes of the conventional cell.", "The remaining notes are on the crystal's structure and ground state.", "In our tests on five chlorides and bromides, the gap in r²SCAN with a U was up to 1.5 eV too narrow. We have tested no fluoride, whose gap may be several eV too narrow.", "r²SCAN+U can choose the wrong magnetic order, or give one to a crystal that really has none.", "With a U, an order of the d orbitals can distort a crystal far more than it really does."], "caution": "Some of these results are doubtful; see the notes after them.", "values": {"refractive_index_at_long_wavelengths": 1.76, "electronic_permittivity": 3.09, "refractive_index_at_589_nm": 1.93, "refractive_index_at_589_nm_by_polarisation": {"at 39° from a": 1.78, "at 38° from b": 1.89, "nearly perpendicular to the ab plane": 2.11}, "birefringence_at_long_wavelengths": 0.159, "birefringence_at_589_nm": 0.331, "abbe_number": null, "onset_of_direct_absorption_at_1_per_μm_eV": 2.29, "onset_above_band_gap_eV": 0.01, "onset_of_direct_absorption_at_10_per_μm_eV": 3.5, "direct_absorption_at_589_nm_per_μm": 0, "efficiency_of_an_ideal_solar_cell_0.5_μm_thick_by_direct_absorption_percent": 16.5}, "structure": {"cell": {"a": 5.145, "b": 5.341, "c": 7.57, "alpha": 89.69, "beta": 87.96, "gamma": 89.31}, "sites": [["Mn", "1a", 0, 0, 0], ["Mn", "1b", 0, 0, 0.5], ["Mn", "1e", 0.5, 0.5, 0], ["Mn", "1h", 0.5, 0.5, 0.5], ["F", "2i", 0.0953, 0.0168, 0.2665], ["F", "2i", 0.1845, 0.2884, 0.9551], ["F", "2i", 0.2059, 0.3135, 0.5476], ["F", "2i", 0.3017, 0.807, 0.9495], ["F", "2i", 0.309, 0.7956, 0.5465], ["F", "2i", 0.4047, 0.5213, 0.2332]], "relaxed_in": "r²SCAN+U (U = 1.7 eV on Mn)", "starting_structure": "a calculated one from the Materials Project"}, "ground_state": {"method": "r²SCAN+U", "program": "dft", "energy_above_hull_meV_per_atom": 0, "magnetic_order": "ferromagnetic"}, "notes_on_the_results": {"notes": ["Every transition is moved up by 1.67 eV, which makes the least direct gap 2.29 eV, as in HSE06. That is also its band gap, to within 0.02 eV.", "The transition across r²SCAN+U's least direct gap, at a point near k = (0.5, 0.5, 0.36), is weak: its Kane energy 2|p|²/m is 0.16 eV, as a mean over polarisations. No transition at that point up to 3.0 eV higher has a mean Kane energy of 1 eV.", "Some polarisation reaches 1 per μm at 2.29 eV, and at 2.47 eV all of them do, a spread of 0.18 eV. The first polarisation lies along c and the last at 43° from a, 89° apart.", "Up to 9 eV, the mean ε₂, smoothed by 0.1 eV, has peaks of 4.5 at 3.9 eV, 0.91 at 5.0 eV and 3.0 at 8.4 eV.", "The mean index rises by 0.0974 from 656 to 486 nm, for an Abbe number of 9.6, which doesn't count, since the crystal absorbs at or near those wavelengths.", "Sunlight (AM1.5G) offers 9.3 mA/cm² above the band gap of 2.28 eV, of which a film 500 nm thick on a mirror, with no reflection at its front, absorbs 9.1. With only the radiative loss of a perfect absorber with that gap, a film's efficiency would be 16.5%. That is as uncertain as the absorption near the edge.", "The shift exceeds the gap that it corrects, so the strength of the absorption near the edge is uncertain. Where that absorption is strong, the index is uncertain too, even at long wavelengths. In a magnet one shift for all transitions is crude, and those within an ion's own shell, which colour many such crystals, are missing.", "The remaining notes are on the crystal's structure and ground state.", "The crystal's relaxation moved far from the starting structure.", "The crystal's relaxation began in space group P2_1/m with 16 atoms in the primitive cell, and didn't keep that symmetry.", "The gap depends on the magnetic order: on the k-points of the final runs in r²SCAN+U, an order with opposed spins at +13.8 meV per Mn has a gap about 1.0 eV wider than the given order's."]}, "run_times": {"this_property": ["HSE06 single point with band energies (16 atoms, 32 k-points, bands at 3 k-points, spin-polarised): 39 s on 16 vCPUs (AMD EPYC).", "r²SCAN+U single point with independent-particle optics (16 atoms, 192 k-points, 48-point k-mesh for the optics, 147 bands, k·p interpolation between the k-points, spin-polarised): 67 s on 16 vCPUs (AMD EPYC).", "r²SCAN+U single point with independent-particle optics (16 atoms, 192 k-points, 1 k-point for the optics, 41 empty bands, spin-polarised): 50 s on 16 vCPUs (AMD EPYC).", "Together these used 42 vCPU-minutes."]}}